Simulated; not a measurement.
{"fragment": "cyclo[CH(SiI3)CHCHCHCH]", "formula": "SiC5H5I3", "face": "MnP-type RhSi(011)", "about": "Part of a network of reactions for the thermal atomic layer deposition of RhSi on itself. The slab was cut from the crystal at rev-vdW-DF2's lattice (a = 5.570, b = 3.107, c = 6.393 Å), and is 7.0 Å thick, with its lowest 50% of atoms held and Si outermost. In rev-vdW-DF2 it had the lowest surface energy of 38 endings of 9 low-index faces that aren't polar, each in its smallest cell, at chemical potentials midway between those of the film's equilibria with its two neighbouring solids. In rev-vdW-DF2's tests of this slab with Cl, CO and an adatom, a finer k-mesh than the energies' moved an energy of adsorption by up to 0.02 eV (1.2%), and more held layers by 0.05 eV (3.8%), where the percentages are of those energies' mean size. The film is taken to be this form of the crystal, though it may grow in another, or be amorphous.", "method": "Plane-wave PAW DFT. rev-vdW-DF2 made the structures and vibrations, from starts that learned potentials proposed, and r²SCAN+rVV10, optB88-vdW and RPBE are single points on those structures. optB88-vdW is close kin to rev-vdW-DF2, so their agreement shows little, and RPBE has no dispersion, so it binds large fragments too weakly. A star marks what is adsorbed. Each fragment is alone in its cell on a clean face, where a film that grows is crowded and rough. Energies are electronic, with no zero-point energy unless they say so. The slab is Rh48Si48, with its lowest 48 atoms held, in a cell of 1.58 nm² by 25 Å, with a dipole correction. Its k-mesh is 2×2 shifted for structures and 2×2 shifted for energies, which are extrapolated from a Gaussian smearing of 0.2 eV. Each energy had a search for lower electronic states. rev-vdW-DF2's also tested for a magnet, and the other methods have spin only where it found one. Free molecules and solids were relaxed in rev-vdW-DF2 too, in cells and meshes of their own, and each method has one cutoff for them and the slab. Atoms count as bonded within 1.22 times the sum of their covalent radii plus 0.1 Å, and hollows of different stacking aren't told apart. Wavenumbers are with the slab held still, so by the reduced mass the stretch of a bond to one of its atoms is too low, by up to about half where that atom is much the lighter.", "search": "The learned potential PET-MAD relaxed 112 starts, which were made by bringing the free molecule down onto the face, so a form that lies behind a barrier isn't among them. It then tried 96 changes to the lowest. Another learned potential relaxed 144 more starts. DFT relaxed 5 of the proposed structures.", "known_errors": ["Against 9 binding energies of H, O and small molecules on Ru, Rh and Ir, derived from measurements, the mean absolute error was 0.33 eV (29% of the mean size) in rev-vdW-DF2, 0.49 (43%) in r²SCAN+rVV10, 0.33 (29%) in optB88-vdW and 0.29 (25%) in RPBE. In rev-vdW-DF2, all of them were too strong. RPBE's error is mostly that of NH₃ and two alkanes, which it binds too weakly or not at all. In rev-vdW-DF2, 7 differences between them of over 0.2 eV (0.61 on average) were 25% off, and 100% had the right sign. So rev-vdW-DF2 missed our pass mark (0.2 eV and 25%, with differences under 50% off and 85% right in sign). Trends between faces are barely tested. No measured case had a halogen, a precursor or a large ligand, or was on Mo or a compound.", "A random 75 early fragments were searched again, about three times as hard and from another seed. In rev-vdW-DF2 that found a state over 0.1 eV lower (3% of a mean formation energy) in 6 of them, by at most 0.8 eV. The larger ones among them had had about 50 to 65 starts on PET-MAD, where later ones have 112."], "adsorption_energy_eV": {"reaction": "cyclo[CH(SiI3)CHCHCHCH](g) → cyclo[CH(SiI3)CHCHCHCH]*", "rev-vdW-DF2": -1.91, "r²SCAN+rVV10": -2.14, "optB88-vdW": -1.96, "RPBE": -0.06, "range": "2.08 eV, 137% of their mean size (0.23 eV without RPBE)", "signs": "agree"}, "formation_energy_eV": {"reaction": "3 HI(g) + SiH4(g) + 5 CH4(g) → cyclo[CH(SiI3)CHCHCHCH]* + 11 H2(g)", "rev-vdW-DF2": 1.9, "r²SCAN+rVV10": 2.35, "optB88-vdW": 1.75, "RPBE": 4.82, "range": "3.07 eV, 113% of their mean size (0.60 eV without RPBE)", "signs": "agree"}, "desorption": {"about": "Whole, by detailed balance with an ideal gas, assuming that every collision sticks with no barrier, on 15 sites a nm². It may react sooner. The adsorbate's atoms vibrate harmonically on a rigid slab, with imaginary modes and those under 50 cm⁻¹ raised to that, which understates the entropy of what is loosely bound.", "°C": [200, 300, 400], "rev-vdW-DF2_zero_point_change_on_adsorbing_eV": 0.01, "free_energy_of_adsorption_at_10_Pa_eV": {"rev-vdW-DF2": [-0.32, 0.01, 0.34], "r²SCAN+rVV10": [-0.55, -0.22, 0.1], "optB88-vdW": [-0.37, -0.05, 0.28]}, "log10_rate_constant_per_s": {"rev-vdW-DF2": [0.2, 3.6, 6.0], "r²SCAN+rVV10": [-2.3, 1.6, 4.3], "optB88-vdW": [-0.4, 3.1, 5.6], "range": [2.5, 2.0, 1.7]}, "unbound_at_this_structure_or_too_weakly_bound_for_a_rate_in": ["RPBE"]}, "in_rev-vdW-DF2": {"bonded": "C to 1 Si (×2); C to 1 Rh", "bonds_to_the_slab_Å": {"C7–Si(s)": [1.95], "C11–Rh(s)": [2.53], "C13–Si(s)": [1.93]}, "own_bonds_Å": {"I1–Si2": 2.52, "Si2–I3": 2.47, "Si2–I4": 2.46, "Si2–C5": 1.86, "C5–C7": 1.55, "C7–C9": 1.5, "C9–C11": 1.37, "C5–C13": 1.56, "C11–C13": 1.51}, "bader_charge_e": -1.16, "bader_charges_e": {"I1": -0.38, "Si2": 1.91, "I3": -0.46, "I4": -0.45, "C5": -0.71, "C7": -0.55, "C9": -0.08, "C11": -0.08, "C13": -0.58}, "work_function_eV": {"clean": 4.84, "with_it": 4.66}, "d_band_centre_of_the_bonded_atoms_when_clean_eV": -2.07, "largest_move_of_a_slab_atom_Å": 0.25, "wavenumbers_cm-1": "11 15 18 36 40 48 74 81 108 147 159 220 278 335 354 367 396 515 626 675 744 757 764 882 896 934 964 969 991 1028 1077 1163 1190 1233 1241 1302 1472 2519 2951 2993 3087 3105", "structure_Å": "I1 0.00 0.00 2.60; Si2 -1.80 -1.48 3.57; I3 -0.99 -3.81 3.50; I4 -2.43 -0.79 5.85; C5 -3.09 -1.32 2.25; H6 -2.39 -1.57 1.40; C7 -4.31 -2.27 2.12; H8 -4.40 -3.07 2.87; C9 -5.49 -1.35 2.01; H10 -6.52 -1.69 2.05; C11 -5.10 -0.03 1.89; H12 -5.79 0.81 1.89; C13 -3.61 0.14 2.01; H14 -3.31 0.88 2.77; Si(s) -4.40 -2.82 0.25; Rh(s) -5.20 -0.66 -0.56; Si(s) -3.11 0.55 0.20"}, "run_times": ["a search for a fragment's poses with the learned potential PET-MAD (110 atoms): 1,206 s on 16 vCPUs (Intel Xeon).", "relaxations with a learned potential, and not DFT (110 atoms): 47 s on one shared H100.", "rev-vdW-DF2 relaxation of a slab, 6 runs (96 to 110 atoms): 34 to 372 s each on 16 vCPUs (AMD EPYC, Intel Xeon).", "rev-vdW-DF2 single point on a slab, with a search for lower electronic states, 3 runs (96 to 110 atoms): 30 to 661 s each on 16 vCPUs (AMD EPYC, Intel Xeon).", "r²SCAN+rVV10 single point on a slab, with a search for lower electronic states, 2 runs (96 to 110 atoms): 138 to 157 s each on 16 vCPUs (AMD EPYC).", "optB88-vdW single point on a slab, with a search for lower electronic states, 2 runs (96 to 110 atoms): 26 to 69 s each on 16 vCPUs (AMD EPYC, Intel Xeon).", "RPBE single point on a slab, with a search for lower electronic states, 2 runs (96 to 110 atoms): 19 to 109 s each on 16 vCPUs (AMD EPYC, Intel Xeon).", "rev-vdW-DF2 force constants of an adsorbate by finite differences in the DFT code, 3 runs (110 atoms): 596 to 1,203 s each on 16 vCPUs (AMD EPYC, Intel Xeon)."]}